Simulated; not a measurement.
{"formula": "Ca5MgAg4", "space_group": "P4/mmm", "property": "electric field gradients and quadrupole couplings", "method": {"name": "r²SCAN", "program": "dft", "known_error": "In our tests on 74 crystals, 83 quadrupole couplings of various elements lay typically 10% from the measured ones, and within 25% four times in five, though small ones can be far off."}, "notes": ["The gradients are for atoms at rest. Vzz is the tensor's principal value of largest size. A coupling is the size of eQVzz/h, for the isotope's tabulated quadrupole moment Q (Stone, IAEA, INDC(NDS)-0833, 2021). A site's number counts its element's sites in the structure's order."], "structure": {"cell": {"a": 3.688, "c": 19.289}, "sites": [["Ca", "1a", 0, 0, 0], ["Ca", "2g", 0, 0, 0.1911], ["Ca", "2g", 0, 0, 0.3812], ["Mg", "1d", 0.5, 0.5, 0.5], ["Ag", "2h", 0.5, 0.5, 0.0957], ["Ag", "2h", 0.5, 0.5, 0.2877]], "relaxed_in": "r²SCAN", "starting_structure": "a calculated one from the Alexandria database"}, "values": {"sites": {"Ca1": {"Vzz_1e21_V_per_m2": null}, "Ca2": {"Vzz_1e21_V_per_m2": null}, "Ca3": {"Vzz_1e21_V_per_m2": 0.11, "asymmetry": 0.0, "isotope": "43Ca", "quadrupole_coupling_size_MHz": 0.113, "highest_NQR_line_MHz": 0.024}, "Mg": {"Vzz_1e21_V_per_m2": -0.31, "asymmetry": 0.0, "Vzz_axis": "along c", "isotope": "25Mg", "quadrupole_coupling_size_MHz": 1.47, "highest_NQR_line_MHz": 0.44}, "Ag1": {"Vzz_1e21_V_per_m2": null}, "Ag2": {"Vzz_1e21_V_per_m2": -1.53, "asymmetry": 0.0}}}, "ground_state": {"method": "r²SCAN", "program": "dft", "energy_above_hull_meV_per_atom": 41, "magnetic_order": "none"}, "notes_on_the_results": {"notes": ["In 10²¹ V/m², Vzz comes out as −0.14 (asymmetry 0.00) at Ca1, under 0.005 in size at Ca2 and +0.14 (asymmetry 0.00) at Ag1. That isn't given as a value, since it changes much with the k-points.", "At Ca3 and Ag2, a coarser mesh of k-points may change the gradient by up to a quarter, or by 0.04 × 10²¹ V/m² where it is small."]}, "run_times": {"this_property": ["r²SCAN single point with electric field gradients, 2 runs (10 atoms): 11 s (864 k-points) and 15 s (1,452 k-points) on 16 vCPUs (AMD EPYC)."]}}